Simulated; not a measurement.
{"formula": "BaSr2As2", "space_group": "P-3m1", "property": "point defect", "of": {"defect": "interstitial Sr"}, "method": {"name": "HSE06 supercell at one k-point, with the atoms held where r²SCAN+rVV10 left them after a search in PBEsol, and corrected for its size", "program": "VASP 6.6.1, with our DFT code for the band gap and the permittivities, and pydefect 0.10.1 for the correction"}, "notes": ["Charges from +2 to 0 were calculated, in a supercell of 50 atoms whose images lie 11.9 Å apart. There, at one mean-value k-point, away from Γ, VASP relaxed six defect structures with PBEsol, and then, with r²SCAN+rVV10, the best at each charge that the defect held. A relaxation stops, often at its first step in the second functional, once it is predicted to gain under 4 meV more in the first or 8 meV in the second, and that gain is counted. One that runs out of steps may have up to 50 meV left. The size correction (after Kumagai and Oba) uses a static permittivity of 13.6 to 15.8 by axis.", "Only its likeliest places were calculated, so a lower one may have been missed. Only the nearest neighbours are listed, so longer bonds may be left out.", "A shallow level's depth isn't the hybrid's own, since the model takes its mass and permittivity from the study in r²SCAN.", "The remaining notes are on the crystal's structure and ground state.", "The gap in r²SCAN+rVV10 is typically 20 to 30% too narrow, by our tests."], "caution": "Some of these results are doubtful; see the notes after them.", "structure": {"cell": {"a": 5.116, "c": 7.905}, "sites": [["Ba", "1a", 0, 0, 0], ["Sr", "2d", "1/3", "2/3", 0.3496], ["As", "2d", "1/3", "2/3", 0.7591]], "relaxed_in": "r²SCAN+rVV10", "starting_structure": "a calculated one from the Alexandria database"}, "values": {"host_band_gap_eV": 2.02, "stable_charges": [2, 1, 0], "further_charges_may_be_stable": true, "transition_levels": [{"charges": "+2/+1", "above_valence_band_eV": 1.84, "below_conduction_band_eV": 0.18, "kind": "shallow donor"}, {"charges": "+1/0", "above_valence_band_eV": 1.98, "below_conduction_band_eV": 0.04, "kind": "shallow donor"}]}, "ground_state": {"method": "r²SCAN+rVV10", "program": "our DFT code", "energy_above_hull_meV_per_atom": 2, "magnetic_order": "none"}, "notes_on_the_results": {"notes": ["VASP then ran HSE06 on two of the defect's structures and on the perfect cell, with the atoms held. Those are the states that were stable in r²SCAN or might become so, and the hybrid hasn't tested any other charge. The valence-band top is the perfect cell's highest level, moved by r²SCAN's step from its k-point to the true top, and the gap of 2.0 eV is HSE06's by our DFT code.", "As the Fermi level rises through the gap, the defect's charge goes from +2 to +1, then 0. (+2/+1) is shallow: no deeper state of its electron was found, and a hydrogen-like model with a calculated band mass of 0.67 free-electron masses binds it by roughly 0.18 eV. (+1/0) is shallow: no deeper state of its electron was found, and a hydrogen-like model with a calculated band mass of 0.67 free-electron masses binds it by roughly 0.044 eV. No negative state was found to be stable in the gap.", "Counting from the valence-band top, the study from r²SCAN+rVV10's energies, in the same gap, has (+2/+1) shallow, about 0.18 eV from the conduction-band bottom by a hydrogen-like model; (+1/0) shallow, about 0.044 eV from the conduction-band bottom by a hydrogen-like model.", "At a charge of +2, it has 6 As at 3.33 to 3.43 Å, 6 Sr at 3.43 to 3.48 Å and 2 Ba at 3.98 to 4.02 Å.", "In HSE06 some of the charge is in a band at a charge of +1, so that state is left out.", "No run was made at a negative charge, since the search stops where PBEsol shows no level of the defect's own for more electrons, so such a state isn't ruled out.", "These further numbers aren't settled. A state at a charge of +1 isn't counted, since some of the charge is in a band. If it is counted, then by HSE06's own states, at +2 and +1, (+2/+1) lies 0.23 eV below the conduction-band bottom. The energy of so spread an electron depends on the cell. At its one k-point, the perfect crystal's lowest empty level lies 0.20 eV above the conduction-band bottom, and the electron gains up to 0.07 eV by exchange with itself."], "on_the_method": {"known_error": "This sort of defect wasn't checked systematically, but donors' levels deeper than 0.1 eV were 0.3 eV from measured ones on average, and anion vacancies' 0.5 eV."}}, "run_times": {"this_property": ["Our DFT code, r²SCAN single point, 2 runs (5 atoms): 7 s (75 k-points) and 9 s (288 k-points) on 4 vCPUs (AMD EPYC).", "Our DFT code, r²SCAN single point with band energies, 4 runs (5 atoms, 75 k-points): from 8 s (bands at 21 k-points) to 12 s (bands at 61 k-points) on 4 vCPUs (AMD EPYC), summing to 38 s.", "Our DFT code, HSE06 single point with band energies (5 atoms, 75 k-points, bands at 3 k-points): 32 s on 16 vCPUs (AMD EPYC).", "Our DFT code, r²SCAN single point with band energies (5 atoms, 144 k-points, bands at 4 k-points): 6 s on 4 vCPUs (AMD EPYC).", "Our DFT code, r²SCAN DFPT Γ-point phonons, permittivity and Born charges with their ground state (5 atoms, 108 k-points, further k-points of its own for the field's response): 24 s on 16 vCPUs (AMD EPYC).", "pydefect, finite-size charge corrections, 7 runs: 2 to 3 s each on 4 vCPUs, summing to 18 s.", "Its runs, timed or not, include those on the perfect crystal, and the semilocal search for the defect's structures."]}}